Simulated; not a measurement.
{"formula": "Sr3UO2(TeO3)4", "space_group": "C2/c", "property": "orbital make-up of the electronic states", "method": {"name": "r²SCAN, with Löwdin's projections of the states", "program": "our DFT code", "known_error": "In our tests on 61 crystals, our DFT code and VASP agreed within 0.05 eV on a centre and 1 point on a share nine times in ten, but another choice of orbitals often changes a share by 10 to 60% of itself, and typically moves a centre by 0.1 eV, or by 0.3 for an early metal's d and 0.7 for a metal's p."}, "notes": ["Our DFT code projects the states on free atoms' orbitals, made orthogonal by Löwdin's method, and our own script averages over energy, so counts and shares are approximate.", "A shell's centre is the mean energy of the middle 80% of its filled states, over all its element's atoms, and its marks are the means around their 10% and 90% points. Its count includes its share of the bonds, so a formally empty shell has one too.", "What a shell has below the lowest energy that is counted, as in the 2s bands of N, O and F, is left out, so its count can be short.", "Energies are from the valence-band top, and states are counted down to −12 eV, or −17 for Te 5s. A shell may have gaps between its marks, so its centre is a mean and needn't be a level. Weight in a distant band can pull a mark far out, and the centre too.", "In reality the 5f states of U are much changed by spin–orbit coupling and by correlation, which are left out, so their figures are only a rough guide.", "The shares of the highest filled and the lowest empty state are means over any states that are degenerate with them. Those within 0.3 eV can differ, since a flatter band nearby can outweigh that state.", "The rest of the states lies in shells that aren't named, such as most elements' outer s, or in no orbital, as between the atoms. Most metals' empty p shells aren't projected on, so their neighbours' counts and shares take in part of that weight.", "The empty d shell of Sr is projected on for the shares, and not for the counts.", "The d shells of Sr and U are wide enough to take in part of the neighbours' states, so their weight in the filled states can be too high.", "These states are calculated without spin–orbit coupling, which would split Te 5p.", "The remaining notes are on the crystal's structure and ground state.", "Where empty 5f levels set the gap, that in r²SCAN can be far narrower than a hybrid functional's, and we haven't tested it against measurement.", "With spin–orbit coupling a gap in r²SCAN is usually too narrow, so it needn't be nearer the real one than the gap without."], "caution": "The crystal's structure or ground state is in some doubt; see the notes after the results.", "values": {"filled_shells": {"U 6d": {"electrons_per_atom": 1.7, "centre_eV": -3.49, "lower_mark_eV": -5.4, "upper_mark_eV": -2.1}, "U 5f": {"electrons_per_atom": 2.5, "centre_eV": -1.95, "lower_mark_eV": -3.6, "upper_mark_eV": -0.6}, "Te 5s": {"electrons_per_atom": 1.3, "centre_eV": -7.72, "lower_mark_eV": -9.5, "upper_mark_eV": -0.7}, "Te 5p": {"electrons_per_atom": 1.9, "centre_eV": -3.73, "lower_mark_eV": -5.1, "upper_mark_eV": -1.0}, "O 2p": {"electrons_per_atom": 4.9, "centre_eV": -2.12, "lower_mark_eV": -4.6, "upper_mark_eV": -0.6}}, "shares_within_0.3_eV_of_the_valence_band_top_percent": {"O 2p": 72, "Te 5p": 11, "Te 5s": 9, "U 5f": 3, "Sr 4d": 2, "the rest": 4}, "shares_within_0.3_eV_of_the_conduction_band_bottom_percent": {"U 5f": 96, "O 2p": 2, "Te 5p": 1, "the rest": 1}, "shares_of_the_highest_filled_state_percent": {"O 2p": 72, "Te 5p": 11, "Te 5s": 9, "Sr 4d": 2, "U 5f": 1, "the rest": 3}, "shares_of_the_lowest_empty_state_percent": {"U 5f": 99}}, "structure": {"cell": {"a": 20.728, "b": 5.677, "c": 13.18, "beta": 93.81}, "sites": [["Sr", "4e", 0, 0.7205, 0.25], ["Sr", "8f", 0.0602, 0.2319, 0.057], ["U", "4c", 0.25, 0.25, 0], ["Te", "8f", 0.1009, 0.2759, 0.3708], ["Te", "8f", 0.1735, 0.2894, 0.6624], ["O", "8f", 0.0407, 0.4933, 0.4136], ["O", "8f", 0.0445, 0.0202, 0.3838], ["O", "8f", 0.0883, 0.3653, 0.2341], ["O", "8f", 0.0917, 0.169, 0.6343], ["O", "8f", 0.1699, 0.4752, 0.0592], ["O", "8f", 0.1929, 0.1562, 0.8965], ["O", "8f", 0.2172, 0.0517, 0.5938]], "relaxed_in": "r²SCAN", "starting_structure": "a measured one from the Crystallography Open Database"}, "ground_state": {"method": "r²SCAN", "program": "our DFT code", "energy_above_hull_meV_per_atom": 0, "magnetic_order": "none"}, "notes_on_the_results": {"notes": ["The remaining notes are on the crystal's structure and ground state.", "The ground state's band edges weren't searched for again with spin–orbit coupling, so its gap with that may be too wide."]}, "run_times": {"this_property": ["Our DFT code, r²SCAN single point with density of states, 2 runs (44 atoms, 75 k-points, 500-point k-mesh for the density of states): 5.3 to 5.5 min each on 16 vCPUs (AMD EPYC).", "Of these, the runs added for the analysis of the shells (methods run: r²SCAN) used 84 vCPU-minutes.", "Of these, the runs added for the analysis of the band edges (methods run: r²SCAN) used 87 vCPU-minutes.", "A calculation may also rest on runs that weren't added for it."]}}